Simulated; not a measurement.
{"formula": "AgNbS2", "space_group": "P6_3/mmc", "property": "phonon-limited electrical resistivity", "method": {"name": "An attempt at harmonic phonons and their coupling to the electrons by linear response in r²SCAN, without spin–orbit coupling, and then at the Boltzmann equation, whose result our own script scales to the converged plasma energy", "program": "dft"}, "notes": ["The DFT code relaxed the crystal again in r²SCAN, where its volume is the same. Linear response gave its harmonic phonons and their coupling to the electrons, on a mesh that stands for a supercell 13 Å wide. The electrons' smearing of 0.4 eV, with which the phonons were calculated, can hide a weak charge-density wave. For the sums over the Fermi surface, the phonons and their coupling were interpolated onto a much denser mesh.", "The remaining notes are on the crystal's structure and ground state.", "r²SCAN puts Cu's and Ag's filled d levels too high, so such a compound's gap is typically 0.6 to 1.1 eV too narrow, and can close."], "caution": "Some of these results are doubtful; see the notes after them.", "values": {"resistivity_300K_microohm_cm": null}, "structure": {"cell": {"a": 3.348, "c": 15.749}, "sites": [["Ag", "2a", 0, 0, 0], ["Nb", "2c", "1/3", "2/3", 0.25], ["S", "4e", 0, 0, 0.1518]], "relaxed_in": "r²SCAN", "starting_structure": "a calculated one, made by putting other elements into a structure from the Materials Project or the Crystallography Open Database and relaxing it with the learned potential PET-OMat"}, "ground_state": {"method": "r²SCAN", "program": "dft", "energy_above_hull_meV_per_atom": 0, "magnetic_order": "none"}, "notes_on_the_results": {"notes": ["No value is given. It is a semimetal or a poor metal, with a plasma energy of 0.8 eV in r²SCAN, whose few carriers depend too much on the functional and the mesh.", "The run's numbers follow all the same. They may be far off.", "By the Boltzmann equation, phonons give a perfect crystal 332 μΩ cm at 300 K, as the inverse of its mean conductivity. It is 274 in the plane of a and b, and 581 along c.", "Carriers, in r²SCAN: a plasma energy of 0.78 eV, 0.10 states per eV per atom at the Fermi level, and a root mean square speed of 0.21 × 10⁶ m/s. The plasma energy is a root mean square over directions. It is 0.803 in the plane of a and b, and 0.718 along c.", "Scattering: λ = 0.17, and λ_tr = 0.25 with each collision counted by how much it turns the current. Half of λ_tr comes from phonons under 4.1 meV. The lifetime, by Drude's formula, is 24.5 fs.", "In μΩ cm, the resistivity is 1207 λ_tr over the square of the plasma energy in eV, times 0.97 for how fully 300 K excites the phonons, and times 0.68 for the rest: the current favours the states that scatter least, and the bands change within kT of the Fermi level. With only the temperature and the phonons' excitation changed, as in Ziman's formula, it rises by 0.350% per K at 300 K, and falls to 71.1 μΩ cm at 77 K, where that formula errs high. Half of the resistivity at 77 K comes from phonons under 3.4 meV.", "The mean free path, weighted by the current, is 5.46 nm. A square wire 8 nm wide along a, the best of three directions at right angles, would have 411 μΩ cm, if its walls scatter every electron diffusely. Wires in other directions may differ: in our two tests on cubic metals, they gave up to 7% more in NiAl, and about twice as much in ReO₃.", "By Drude's formula, the resistivity is scaled from the plasma energy on the Fermi surface's mesh to the converged one. The mean free path isn't scaled, and its change with the mesh isn't given. With an eighth of the points on the mesh for the Fermi surface, the resistivity comes out 7% lower, and changes by up to 8% along single directions, and the wire's differs by 5%. The density of states on the mesh for the Fermi surface is 10% above the converged one, so λ is probably about as much too high. The figure that is given for the states at the Fermi level is the converged one, and not the mesh's. The phonons' own mesh wasn't refined. At q = (0, 0, 0.5) and q = (0.5, 0, 0.5) in the reciprocal axes of the cell that is given, where a distortion would double the primitive cell, the phonons are merely interpolated, so an instability there could be missed."], "on_the_method": {"known_error": "In our tests it gave 0.35 to 1.6 times the measured resistivities of 37 compounds, and typically 0.85 times. Those runs had passed the checks that this one failed."}}, "run_times": {"this_property": ["r²SCAN single point, 2 runs (8 atoms): 7 s (98 k-points) and 12 s (900 k-points) on 4 vCPUs (Intel Xeon).", "r²SCAN relaxation, 2 runs (8 atoms): 10 s (162 k-points, 4 steps) and 11 s (363 k-points, 3 steps) on 4 vCPUs (Intel Xeon).", "r²SCAN DFPT electron–phonon coupling with its ground state, Boltzmann resistivity and Eliashberg equations (8 atoms, 128 k-points, 16-point q-mesh, 3,456-point fine k- and q-mesh): 30 min on 32 vCPUs (Intel Xeon).", "Together these used 16 vCPU-hours."]}}